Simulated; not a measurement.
{"formula": "Ge(SeO3)2", "space_group": "P2_1/c", "property": "core-level binding energy in X-ray photoemission", "of": {"line": "O 1s"}, "method": {"name": "HSE06 without the valence electrons' spin–orbit coupling, with a core electron taken out of one atom in a supercell of 36 atoms, and the valence electrons relaxed (ΔSCF)", "program": "dft", "known_error": "In our tests without moments, this calculation in HSE06 missed 25 measured lines of B to Ti by 0.45 eV on average, mostly on the low side."}, "notes": ["The hole leaves the supercell charged. The DFT code adds 0.78 eV for its periodic images, with the electrons' permittivity of 3.1 to 3.6 that it gives in r²SCAN.", "Counted from the valence band's top, an energy tells as much of that top as of the atom's charge, and a spectrum that is counted from the Fermi level would lie higher.", "The sites of O are numbered as the structure lists them, and a value without a site is the mean over its atoms.", "The energies are the calculation's own, with no measured line to set their scale. In the supercell, the DFT code's search for a lower state of the electrons was off. Satellites, vibrations and surfaces are left out.", "The remaining notes are on the crystal's structure and ground state.", "The gap in r²SCAN is typically 20 to 30% too narrow, by our tests."], "values": {"binding_energy_from_the_valence_band_top_eV": 527.53, "binding_energy_from_the_valence_band_top_by_site_eV": {"O1": 527.57, "O2": 527.46, "O3": 527.55}, "counted_from": "the valence band's top"}, "structure": {"cell": {"a": 5.067, "b": 6.879, "c": 8.83, "beta": 124.1}, "sites": [["Ge", "2a", 0, 0, 0], ["Se", "4e", 0.3106, 0.1727, 0.7964], ["O", "4e", 0.1951, 0.0891, 0.242], ["O", "4e", 0.2882, 0.7128, 0.5872], ["O", "4e", 0.2839, 0.1604, 0.9828]], "relaxed_in": "r²SCAN", "starting_structure": "a calculated one from the Materials Project"}, "ground_state": {"method": "r²SCAN", "program": "dft", "energy_above_hull_meV_per_atom": 0, "magnetic_order": "none"}, "notes_on_the_results": {"notes": ["The same calculation in plain r²SCAN gives a mean of 528.88 eV. Part of that difference is the core's own, and alike in all of the element's crystals.", "The energies include +0.06 eV, by which a finer search of the k-points moves their zero in the ground state's own functional."]}, "run_times": {"this_property": ["HSE06 single point (18 atoms, 16 k-points): 16 s on 16 vCPUs (AMD EPYC).", "r²SCAN DFPT permittivity and Born charges with their ground state (18 atoms, 40 k-points, further k-points of its own for the field's response): 12 s on 16 vCPUs (AMD EPYC).", "pydefect, image-charge correction: 2 s on 4 vCPUs (AMD EPYC).", "HSE06 ΔSCF core-level binding energy from a ground state and a spin-polarised core-hole run, 3 runs (36 atoms, 8 k-points): 10 to 11 min each on 16 vCPUs (AMD EPYC), summing to 31 min.", "r²SCAN single point (18 atoms, 16 k-points): 6 s on 4 vCPUs (AMD EPYC).", "r²SCAN ΔSCF core-level binding energy from a ground state and a spin-polarised core-hole run, 3 runs (36 atoms, 8 k-points): 35 to 39 s each on 16 vCPUs (AMD EPYC), summing to 1.9 min.", "Together these used 9.0 vCPU-hours."]}}